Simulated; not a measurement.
{"formula": "Sr13Al6Si8O", "space_group": "C2/m", "property": "electric field gradients and quadrupole couplings", "method": {"name": "r²SCAN", "program": "dft", "known_error": "In our tests on 74 crystals, 83 quadrupole couplings of various elements lay typically 10% from the measured ones, and within 25% four times in five, though small ones can be far off."}, "notes": ["The gradients are for atoms at rest. Vzz is the tensor's principal value of largest size. A coupling is the size of eQVzz/h, for the isotope's tabulated quadrupole moment Q (Stone, IAEA, INDC(NDS)-0833, 2021). A site's number counts its element's sites in the structure's order."], "caution": "Some of these results are doubtful; see the notes after them.", "values": {"sites": {"Sr1": {"Vzz_1e21_V_per_m2": -14.1, "asymmetry": 0.19, "isotope": "87Sr", "quadrupole_coupling_size_MHz": 104, "highest_NQR_line_MHz": 17.3}, "Sr2": {"Vzz_1e21_V_per_m2": -2.15, "asymmetry": 0.33, "isotope": "87Sr", "quadrupole_coupling_size_MHz": 15.9, "highest_NQR_line_MHz": 2.62}, "Sr3": {"Vzz_1e21_V_per_m2": -1.5, "asymmetry": 0.86, "isotope": "87Sr", "quadrupole_coupling_size_MHz": 11.1, "highest_NQR_line_MHz": 1.73}, "Sr4": {"Vzz_1e21_V_per_m2": -0.97, "asymmetry": 0.7, "isotope": "87Sr", "quadrupole_coupling_size_MHz": 7.16, "highest_NQR_line_MHz": 1.15}, "Sr5": {"Vzz_1e21_V_per_m2": 2.87, "asymmetry": 0.95, "isotope": "87Sr", "quadrupole_coupling_size_MHz": 21.2, "highest_NQR_line_MHz": 3.26}, "Sr6": {"Vzz_1e21_V_per_m2": -4.75, "asymmetry": 0.21, "isotope": "87Sr", "quadrupole_coupling_size_MHz": 35.1, "highest_NQR_line_MHz": 5.82}, "Sr7": {"Vzz_1e21_V_per_m2": -3.03, "asymmetry": 0.56, "isotope": "87Sr", "quadrupole_coupling_size_MHz": 22.3, "highest_NQR_line_MHz": 3.62}, "Al1": {"Vzz_1e21_V_per_m2": 1.93, "asymmetry": 0.36, "Vzz_axis": "along b", "isotope": "27Al", "quadrupole_coupling_size_MHz": 6.85, "highest_NQR_line_MHz": 2.01}, "Al2": {"Vzz_1e21_V_per_m2": 1.86, "asymmetry": 0.3, "Vzz_axis": "along b", "isotope": "27Al", "quadrupole_coupling_size_MHz": 6.58, "highest_NQR_line_MHz": 1.94}, "Al3": {"Vzz_1e21_V_per_m2": 2.31, "asymmetry": 0.22, "Vzz_axis": "along b", "isotope": "27Al", "quadrupole_coupling_size_MHz": 8.18, "highest_NQR_line_MHz": 2.43}, "Si1": {"Vzz_1e21_V_per_m2": -1.82, "asymmetry": 0.13}, "Si2": {"Vzz_1e21_V_per_m2": -1.91, "asymmetry": 0.16}, "Si3": {"Vzz_1e21_V_per_m2": 1.0, "asymmetry": 0.97}, "Si4": {"Vzz_1e21_V_per_m2": -0.64, "asymmetry": 0.8}, "O": {"Vzz_1e21_V_per_m2": 4.27, "asymmetry": 0.73, "isotope": "17O", "quadrupole_coupling_size_MHz": 2.64, "highest_NQR_line_MHz": 0.732}}}, "structure": {"cell": {"a": 22.861, "b": 4.833, "c": 17.538, "beta": 125.25}, "sites": [["Sr", "2a", 0, 0, 0], ["Sr", "4i", 0.3056, 0, 0.3523], ["Sr", "4i", 0.3061, 0, 0.1089], ["Sr", "4i", 0.3154, 0, 0.609], ["Sr", "4i", 0.3475, 0, 0.8843], ["Sr", "4i", 0.4974, 0, 0.1402], ["Sr", "4i", 0.4984, 0, 0.3797], ["Al", "4i", 0.0658, 0, 0.3092], ["Al", "4i", 0.0692, 0, 0.5523], ["Al", "4i", 0.0726, 0, 0.7948], ["Si", "4i", 0.13, 0, 0.2338], ["Si", "4i", 0.1325, 0, 0.965], ["Si", "4i", 0.1386, 0, 0.4834], ["Si", "4i", 0.1443, 0, 0.7282], ["O", "2b", 0, 0.5, 0]], "relaxed_in": "r²SCAN", "starting_structure": "a calculated one from the Materials Project"}, "ground_state": {"method": "r²SCAN", "program": "dft", "energy_above_hull_meV_per_atom": 5, "magnetic_order": "none"}, "notes_on_the_results": {"notes": ["By Löwdin's projections, Al1's p orbital along the axis of Vzz holds 0.79 electrons, and the two across it 0.73 each on average; Al2's p orbital along the axis of Vzz holds 0.80 electrons, and the two across it 0.73 each on average; Al3's p orbital along the axis of Vzz holds 0.77 electrons, and the two across it 0.74 each on average. These counts move charge from anions to cations, so they compare only between sites with like neighbours, and to about 0.03 electron. In our tests an imbalance of under 0.2 electron followed the gradient poorly.", "At Sr1, Sr2, Sr3, Sr4, Sr5, Sr6, Sr7, Si1, Si2, Si3, Si4 and O, a coarser mesh of k-points may change the gradient by up to a quarter, or by 0.04 × 10²¹ V/m² where it is small.", "Where the asymmetry is near 1, Vzz's sign and axis say little."]}, "run_times": {"this_property": ["r²SCAN single point with electric field gradients, 2 runs (28 atoms): 18 s (81 k-points) and 25 s (144 k-points) on 16 vCPUs (AMD EPYC).", "r²SCAN single point (28 atoms, 120 k-points): 28 s on 16 vCPUs (AMD EPYC).", "Together these used 19 vCPU-minutes."]}}